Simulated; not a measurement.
{"formula": "CsClO4", "space_group": "Pnma", "property": "lattice thermal conductivity", "of": {"temperature_K": 300}, "method": {"name": "the phonons' Boltzmann equation with three-phonon, four-phonon and isotope scattering, and wave-like tunnelling between branches, on forces from r²SCAN", "program": "The DFT code, phono3py 4.13 and FourPhonon 1.3, with our own scripts for the force constants", "known_error": "In our tests near 300 K, some in PBEsol, crystals that were too anharmonic for this method or had imaginary modes came out at 0.3 to 4 times the measured value."}, "notes": ["The crystal is taken as perfectly ordered, and any mixing of its elements on one kind of site, as in a solid solution, would usually lower the conductivity, and greatly if their masses differ widely.", "An element's sites are numbered in the order in which the structure lists them.", "Wavevectors q are in the reciprocal axes of the conventional cell.", "The remaining notes are on the crystal's structure and ground state.", "The gap in r²SCAN is typically 20 to 30% too narrow, by our tests."], "caution": "Some of these results are doubtful; see the notes after them.", "values": {"conductivity_W_per_m_K": null}, "structure": {"cell": {"a": 9.943, "b": 5.951, "c": 7.856}, "sites": [["Cs", "4c", 0.187, 0.25, 0.1621], ["Cl", "4c", 0.0603, 0.25, 0.6962], ["O", "4c", 0.1644, 0.25, 0.5674], ["O", "4c", 0.4288, 0.25, 0.8815], ["O", "8d", 0.0752, 0.0515, 0.8026]], "relaxed_in": "r²SCAN", "starting_structure": "a calculated one from the Materials Project"}, "ground_state": {"method": "r²SCAN", "program": "dft", "energy_above_hull_meV_per_atom": 16, "magnetic_order": "none"}, "notes_on_the_results": {"notes": ["The conductivity isn't settled, since at 300 K the calculated widths of its phonons are on average 71.0% of their frequencies, counting none as over 100%, and we trust this perturbation theory only up to 8%. Without four-phonon scattering, whose calculated rates are unsure once they are so high, the mean width would be 8.8%. The fitted force constants give no imaginary phonon.", "The solution itself came to 1.76 W/(m K), as a mean over directions. That and the figures below may be far off, and count as no values. In our tests, crystals that were too anharmonic mostly came out at 0.4 to 0.9 times their measured conductivities, but CuI at 4 times. The force constants were fitted to the forces in 58 randomly displaced supercells, with Born charges found by perturbation theory with r²SCAN.", "By direction, the solution came to 2.03 W/(m K) along a, 1.55 along b and 1.69 along c.", "The heat capacity is 1.47 MJ/(m³ K). In displacements as large as classical thermal motion's, the cubic forces are 14% of the harmonic ones. The strongest bonds set that figure, which says little of a loosely held atom. Over all the modes, most of which carry little heat, the phonons' widths are on average 71.0% of their frequencies, and would be 8.8% without four-phonon scattering. Four-phonon collisions make 87% of the scattering of those that carry the heat.", "Half of the heat is carried by phonons below 31 cm⁻¹, and nine tenths below 620, in a spectrum that reaches 1184 and whose widest gap runs from 626 to 948. Half is carried by free paths of over 0.16 nm, in modes that hold 5.0% of the heat capacity. Half is carried by phonons that are faster than 0.98 km/s, and half by those that live longer than 0.21 ps. These medians follow whichever modes still carry the heat, so more scattering can raise them.", "By frequency, in steps of 100 cm⁻¹ from zero, the shares of the heat are 78, 2, 0, 0, 4, 0 and 14%, with 2% above 700. By branch, counted from the lowest at each wavevector, the first 6 carry 26, 13, 10, 4, 2 and 1%, and the other 66 together 45%.", "These are the 8 modes with the largest shares of the heat on this mesh of 315 wavevectors, each with its number of equivalent wavevectors, its frequency, speed and lifetime, and their joint share: branch 1 at q = (0, 0, 1/7), ×2, 7 cm⁻¹, 1.0 km/s, 3.4 ps, 3.7%; branch 3 at q = (1/5, 0, 0), ×2, 18 cm⁻¹, 2.6 km/s, 0.36 ps, 2.9%; branch 1 at q = (0, 1/9, 0), ×2, 6 cm⁻¹, 0.98 km/s, 2.6 ps, 2.7%; branch 1 at q = (2/5, 1/9, 2/7), ×8, 22 cm⁻¹, 1.2 km/s, 0.47 ps, 1.9%; branch 1 at q = (1/5, 0, 1/7), ×4, 12 cm⁻¹, 1.4 km/s, 0.50 ps, 1.8%; branch 1 at q = (1/5, 1/9, 1/7), ×8, 11 cm⁻¹, 1.1 km/s, 0.38 ps, 1.5%; branch 1 at q = (0, 1/9, 1/7), ×4, 12 cm⁻¹, 1.4 km/s, 0.43 ps, 1.5%; branch 2 at q = (1/5, 1/9, 0), ×4, 9 cm⁻¹, 1.0 km/s, 0.66 ps, 1.3%. The modes nearest Γ also stand for the longer waves that the mesh misses, so their shares, and those of the lowest frequencies, depend on the mesh. The four-phonon rates are sampled at random, so the lifetime and share of a mode that is scattered mostly that way can be far off.", "It would be 10% higher without four-phonon scattering, the same with one isotope of each element, and the same by relaxation times. Tunnelling between modes gives 99% of it, or 1.7 W/(m K), which is left out of the shares of the heat above. In grains of 100 nm, whose walls scatter every phonon, it is 1.76 W/(m K), or 100% as much. That includes 1.7 W/(m K) of tunnelling, which was calculated again with the walls' scattering added to the modes' widths. Of the heat in those grains, tunnelling aside, half is carried below 31 cm⁻¹ and nine tenths below 620, and the lowest three branches carry 48%. With tunnelling, the conductivity within such a grain is 2.03 W/(m K) along a, 1.55 along b and 1.69 along c. Tunnelling isn't calculated again for the mean values without four-phonon scattering and with one isotope of each element, but is held at 1.7 W/(m K).", "By the fitted force constants, the lowest optical mode at Γ is 22 cm⁻¹, with 58% of its kinetic energy on O (32% on O2 and 22% on O1), 23% on Cs and 19% on Cl; and the lowest mode of the waves that double the cell, at q = (0, 0, 1/2), is 18 cm⁻¹, moving the atoms mostly along b, with 55% of its kinetic energy on Cs, 31% on O (13% on O3 and 12% on O2) and 14% on Cl. Under 40 cm⁻¹ the fit can be off by tens of cm⁻¹, and can hide a weak instability. A mode can be low because its atoms are heavy, so these shares needn't show which atom is held most loosely.", "At 300 K its phonons are strongly damped. Heat then also shifts their frequencies, which is left out, and can change the value by a third or more. The widths and the four-phonon share may be too high, and the conductivity too low, since the crystal has stiff bonds, with phonons up to 1184 cm⁻¹, and where such bonds swing, as in a molecular ion, this method can overstate four-phonon scattering.", "A separate calculation of its harmonic spectrum, by frozen waves, found no imaginary mode at its own wavevectors."]}, "run_times": {"this_property": ["Drawing of randomly displaced supercells: 2 s on 4 vCPUs (Intel Xeon).", "r²SCAN single point, 58 runs: from 9 s (72 atoms, 4 k-points) to 31 s (120 atoms, 4 k-points) on 16 vCPUs (AMD EPYC), summing to 14 min.", "r²SCAN single point, 4 runs (72 atoms, 2 k-points): 17 to 20 s each on 4 vCPUs (AMD EPYC), summing to 75 s.", "r²SCAN DFPT permittivity and Born charges with their ground state (24 atoms, 24 k-points, further k-points of its own for the field's response): 19 s on 16 vCPUs (AMD EPYC).", "phono3py and FourPhonon, phonon Boltzmann transport with three-phonon scattering and randomly sampled four-phonon processes, after a fit of force constants to given forces (24 atoms, 315 three-phonon q-points): 4.1 min on 16 vCPUs (AMD EPYC).", "Together these used 5.0 vCPU-hours."]}}